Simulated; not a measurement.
{"formula": "Y2AuIn8", "space_group": "P4/mmm", "property": "plasma frequency and Fermi velocity", "method": {"name": "r²SCAN", "program": "The DFT code and BoltzTraP2 26.3.1", "known_error": "In our tests on 28 metals, its plasma frequencies missed the measured ones by 13% in the median and were mostly too high, most of all in the magnets Fe and FeSn, at 1.7 and 2.6 times the measured."}, "notes": ["BoltzTraP2 interpolated the bands from 1260 irreducible k-points. The sums over the Fermi surface are at 300 K, without spin–orbit coupling. The plasma frequency is Drude's, unscreened. All electrons are taken to have one mean free path λ, which isn't calculated. Correlations that make electrons heavier are left out."], "values": {"plasma_frequency_eV": 4.69, "rms_fermi_velocity_1e5_m_per_s": 7.5, "resistivity_times_mean_free_path_1e-16_ohm_m2": 17.9, "lowest_plasma_frequency_eV": 3.65, "highest_plasma_frequency_eV": 5.13, "resistivity_times_mean_free_path_along_best_axis_1e-16_ohm_m2": 15.6, "resistivity_times_mean_free_path_along_worst_axis_1e-16_ohm_m2": 25.4}, "structure": {"cell": {"a": 4.725, "c": 12.076}, "sites": [["Y", "2g", 0, 0, 0.3145], ["Au", "1a", 0, 0, 0], ["In", "2e", 0, 0.5, 0.5], ["In", "2h", 0.5, 0.5, 0.3113], ["In", "4i", 0, 0.5, 0.1312]], "relaxed_in": "r²SCAN", "starting_structure": "a calculated one from the Alexandria database"}, "ground_state": {"method": "r²SCAN", "program": "dft", "energy_above_hull_meV_per_atom": 43, "magnetic_order": "none"}, "notes_on_the_results": {"notes": ["The plasma frequency is 5.13 eV in the ab plane and 3.65 along c, with a root mean square of 4.69. On their own k-mesh, these sums have 0.37 states per eV and atom at the Fermi level.", "The resistivity times λ is 15.6 × 10⁻¹⁶ Ω m² in the ab plane and 25.4 along c, with a harmonic mean of 17.9."]}, "run_times": {"this_property": ["r²SCAN single point with band energies (11 atoms, 196 k-points, bands at 40 k-points): 19 s on 4 vCPUs (AMD EPYC).", "r²SCAN single point with band energies, 8 runs (11 atoms, 196 k-points): from 10 s (bands at 90 k-points) to 42 s (bands at 1,260 k-points) on 16 vCPUs (AMD EPYC), summing to 2.8 min.", "BoltzTraP2, band interpolation and Boltzmann transport, 5 runs (11 atoms, 6 bands): from 8 s (40 irreducible k-points) to 25 s (1,260 irreducible k-points) on 4 vCPUs (Intel Xeon), summing to 65 s.", "Together these used 50 vCPU-minutes."]}}